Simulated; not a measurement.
{"formula": "CdTe", "space_group": "F-43m", "property": "a dopant's or impurity's charge states, levels and formation energy", "of": {"defect": "interstitial Ni"}, "series": ["Guests between the atoms in CdTe (F-43m)", "Ni between the atoms in different crystals"], "results": {"r²SCAN+rVV10": {"method": {"name": "r²SCAN+rVV10 supercell at one k-point, searched from several starting structures in PBEsol, corrected for its size, and set against HSE06's band edges, with the energies of the states that are stable or nearly so from a larger supercell of 128 atoms", "program": "VASP 6.6.1 for the supercells and the alignment of the band edges, and our DFT code for the host's permittivities, gap in HSE06 and competing phases, with our own scripts for the search, the relaxations and the size correction", "known_error": "As it's run here, against 10 measured levels of interstitials (all in Si or Ge), this method was 0.08 eV off on average, or 7% of the gap (18% at worst), where guessing mid-gap is 27% off. Any that it didn't find in the gap (2) count as at its edge. That passed our mark. The tests of the method as it's run here weren't blind: the calculation, and our rules for which values count, were refined after results on those cases had been seen, though nothing was fitted to them. Formation energies were checked only for 8 interstitial 3d metals in Si, and were 0.43 eV (16%) from measured ones on average, and mostly too low.", "formation_energies": "They are VASP's, all lowered by 0.04 eV, which is our DFT code's difference from it on single points at a charge of +1, each with its own elements. That is because VASP's PAW files here are lighter."}, "values": {"host_band_gap_in_HSE06_eV": 1.57, "stable_charges": [2, 1, 0], "further_charges_may_be_stable": true, "transition_levels": [{"charges": "+2/+1", "above_valence_band_eV": 0.14, "below_conduction_band_eV": 1.44}, {"charges": "+1/0", "above_valence_band_eV": 1.08, "below_conduction_band_eV": 0.5}], "formation_energy_with_fermi_level_at_valence_band_top_eV": {"+2": 0.7, "+1": 0.84, "0": 1.92}, "formation_energy_with_fermi_level_in_mid_gap_eV": 1.62, "growth_for_these_energies": {"favours_the_defect": "most", "chemical_potentials_from_elements_at_0_K_eV": {"Ni": 0.0}, "in_equilibrium_with": ["elemental Ni"]}, "unpaired_electrons": {"+2": 2, "+1": 1, "0": 0}, "capture_of_a_carrier": {"charge_before": 0, "captures": "hole", "zero_phonon_line_eV": 1.08, "relaxation_energy_eV": 0.25, "mean_phonon_energy_meV": 15, "huang_rhys_factor": 16.7, "classical_barrier_to_nonradiative_capture_eV": 0.69, "emission_peak_if_radiative_eV": 0.83, "emission_width_at_300_K_eV": 0.27}}, "bader_charges": {"method": "Bader's partition of r²SCAN+rVV10's density in our DFT code, on VASP's structures and spins, in units of e. They are usually much smaller than formal charges.", "by_the_cell's_charge": {"+2": {"guest": 0.49, "nearest_neighbours": [{"element": "Te", "count": 4, "mean_charge": -0.61, "in_the_perfect_crystal": -0.61}]}, "+1": {"guest": 0.23, "nearest_neighbours": [{"element": "Cd", "count": 3, "mean_charge": 0.6, "in_the_perfect_crystal": 0.61}, {"element": "Te", "count": 3, "mean_charge": -0.59, "in_the_perfect_crystal": -0.61}]}, "0": {"guest": -0.02, "nearest_neighbours": [{"element": "Cd", "count": 3, "mean_charge": 0.58, "in_the_perfect_crystal": 0.61}, {"element": "Te", "count": 3, "mean_charge": -0.59, "in_the_perfect_crystal": -0.61}]}}}, "second_code": {"method": "Our DFT code repeated the stable states in r²SCAN+rVV10 as single points on VASP's structures and spins, with its own PAW files and its own energies of the elements. It then searched each for a lower electronic state, with the spin free and the atoms held. The structures, the band edges, any change in a larger supercell and any hydrogen-like estimate are taken from the first calculation, so those aren't checked.", "levels_above_valence_band": {"(+2/+1)": {"VASP_eV": 0.14, "dft_eV": 0.16, "difference_as_percent_of_the_gap": 1.5}, "(+1/0)": {"VASP_eV": 1.08, "dft_eV": 1.13, "difference_as_percent_of_the_gap": 3.2}}, "formation_energy_from_the_elements_in_mid_gap": {"VASP_eV": 1.66, "dft_eV": 1.62, "difference_as_percent": -2.3}, "search_by_charge": {"+2": "It found no state more than 0.05 eV lower.", "+1": "It found no state more than 0.05 eV lower.", "0": "It found no state more than 0.05 eV lower."}}, "g0w0": {"method": "Our DFT code ran G₀W₀ from r²SCAN, without spin–orbit coupling, on the host's own cell, with a k-mesh of 4×4×4, and on the defect's closed shells, with the supercell's 54 sites and one k-point. A closed shell's quasiparticle gives the level with the atoms held, and our own code corrects that for the cell's size, taking its charge as a point. VASP's energy of the relaxation that follows is added where an electron leaves, and subtracted where one arrives. A level that takes several electrons at once is the mean of its steps. These levels weren't converged in the cell's size or checked against measurements, and a d or f level can depend strongly on the functional from which G₀W₀ starts.", "host's_gap_eV": 1.75, "levels": {"(+1/0)": {"r²SCAN+rVV10's_level_as_percent_of_HSE06's_gap": 69, "G₀W₀'s_level_above_its_valence_band_eV": 1.5, "as_percent_of_its_gap": 85, "steps": [{"from_charge": 0, "to_charge": 1, "G₀W₀'s_level_with_the_atoms_held_eV": 1.25, "r²SCAN+rVV10's_relaxation_energy_eV": 0.25}]}}}}, "HSE06": {"method": {"name": "HSE06 supercell at one k-point, with the atoms relaxed from where r²SCAN+rVV10 left them after a search in PBEsol, and corrected for its size, with r²SCAN+rVV10's changes of energy in a larger supercell of 128 atoms", "program": "Our DFT code, after the semilocal runs in VASP 6.6.1, with our own scripts for the search, the relaxations and the size correction", "known_error": "As it's run here, against 9 measured levels of interstitials (all in Si or Ge), this method was 0.13 eV off on average, or 12% of the gap (28% at worst), where guessing mid-gap is 26% off. Any that it didn't find in the gap (2) count as at its edge. That missed our pass mark, since it lacked over a fifth of the levels. It gave no value for 1 more. The tests of the method as it's run here weren't blind: the calculation, and our rules for which values count, were refined after results on those cases had been seen, though nothing was fitted to them."}, "values": {"host_band_gap_eV": 1.58, "stable_charges": [1, 0], "further_charges_may_be_stable": true, "transition_levels": [{"charges": "+1/0", "above_valence_band_eV": null, "below_conduction_band_eV": null}]}}, "DD-RSH-CAM": {"method": {"name": "DD-RSH-CAM supercell at one k-point, with the atoms relaxed from where r²SCAN+rVV10 left them after a search in PBEsol, and corrected for its size, with r²SCAN+rVV10's changes of energy in a larger supercell of 128 atoms", "program": "Our DFT code, after the semilocal runs in VASP 6.6.1, with our own scripts for the search, the relaxations and the size correction", "known_error": "As it's run here, against 9 measured levels of interstitials (all in Si or Ge), this method was 0.23 eV off on average, or 20% of the gap (54% at worst), and mostly too high, where guessing mid-gap is 26% off. Any that it didn't find in the gap (2) count as at its edge. That missed our pass mark, since it lacked over a fifth of the levels. It gave no value for 1 more. The tests of the method as it's run here weren't blind: the calculation, and our rules for which values count, were refined after results on those cases had been seen, though nothing was fitted to them."}, "values": {"stable_charges": null, "transition_levels": null}}}, "agreement": "The functionals r²SCAN+rVV10 and HSE06 agree that this defect can turn positive (a donor level), but not on its charges: in r²SCAN+rVV10 it is stable at a charge of +2, +1 and 0; in HSE06 at +1 and 0. A level counts here however deep it is, and needn't dope the crystal. Further charges may be stable in each. The defect has no settled list of charges in DD-RSH-CAM. No level has a value in two of them. Levels that aren't settled in HSE06 and DD-RSH-CAM are left out of this comparison, and may differ more. These results aren't independent: the hybrids start from r²SCAN+rVV10's structures and spins, or from each other's, and try no other charge, and r²SCAN+rVV10 takes HSE06's band edges.", "formation_energy_from_the_elements_in_mid_gap": {"about": "The guest comes from its element at 0 K, and any atom that it replaces returns to its own, so no compound limits their chemical potentials. The Fermi level is in the middle of HSE06's gap, and each method has its own lowest charge there. The elements have r²SCAN's structures and magnetic orders in each method, but for weak moments and moves worth under 0.05 eV, and any change that r²SCAN found in a larger supercell is added in each. Unless it's noted otherwise, the r²SCAN and rev-vdW-DF2 values are VASP's, shifted by our DFT code's difference from it on single points in r²SCAN. The HSE06 value comes from the same code and supercells as its levels, with no dispersion forces. The rev-vdW-DF2 value comes from single points in VASP on r²SCAN's structures and spins, at each charge within 0.5 eV of the lowest in r²SCAN. HSE06's and rev-vdW-DF2's formation energies haven't been checked against measurements.", "r²SCAN+rVV10": {"program": "VASP, shifted towards our DFT code", "charge": 1, "energy_eV": 1.62}, "HSE06": {"no_value": "It isn't settled in this method."}, "rev-vdW-DF2": {"program": "VASP, shifted towards our DFT code", "charge": 1, "energy_eV": 1.69}, "agreement": {"on_the_sign": "they agree", "spread_eV": 0.07, "spread_as_percent_of_the_mean_size": 4}}, "explaining_quantities": {"about": "These are for the first supercell, and the charges that came out stable, except those whose energy is only an estimate. Each functional relaxes from the last one's structure, and stops once it's predicted to gain under 8 meV more (16 in r²SCAN, after its first step), so distances may be a few hundredths of an Å off its own minimum, or still the last one's. One k-point can split bonds that should be equal, by as much as 6% for a soft centre in a narrow gap, and so a splitting of that size doesn't show a real distortion. A guest's move off its site may be false too. Orbitals are Kohn–Sham ones at the supercell's one k-point, which misses the band edges, and count from that functional's own valence-band top with no correction for the cell's charge, so they aren't transition levels. The nearest atoms needn't all be bonded.", "host_band_edges_on_r²SCAN+rVV10's_structure_with_the_mean_potentials_aligned": {"r²SCAN+rVV10": {"valence_band_top_eV": 0.0, "conduction_band_bottom_eV": 1.17}, "HSE06": {"valence_band_top_eV": -0.25, "conduction_band_bottom_eV": 1.32}}, "host_static_permittivity_in_r²SCAN_principal_values": [10.4, 10.4, 10.4], "r²SCAN+rVV10": {"moments_and_shares": "within VASP's atomic spheres", "by_charge": {"+2": {"nearest_atoms_Å": {"Te": [2.68, 2.7, 2.7, 2.75], "Cd": [3.34]}, "largest_move_of_a_host_atom_Å": 0.26, "the_cell's_moment_μB": 2, "moment_on_the_guest_μB": 1.27, "highest_filled_orbital": {"eV": -0.11, "percent_on_the_guest": 1}, "lowest_empty_orbital": {"eV": 0.31, "percent_on_the_guest": 77}}, "+1": {"nearest_atoms_Å": {"Te": [2.58, 2.58, 2.63], "Cd": [2.85, 2.88, 2.89]}, "largest_move_of_a_host_atom_Å": 0.15, "the_cell's_moment_μB": 1, "moment_on_the_guest_μB": 0.81, "highest_filled_orbital": {"eV": 0.17, "percent_on_the_guest": 93}, "lowest_empty_orbital": {"eV": 0.94, "percent_on_the_guest": 81}}, "0": {"no_atom_moved_in_this_functional": true, "nearest_atoms_Å": {"Te": [2.56, 2.58, 2.63], "Cd": [2.7, 2.72, 2.86]}, "largest_move_of_a_host_atom_Å": 0.18, "the_cell's_moment_μB": 0, "highest_filled_orbital": {"eV": 0.87, "percent_on_the_guest": 79}, "lowest_empty_orbital": {"eV": 2.08, "percent_on_the_guest": 4}}}}, "HSE06": {"moments_and_shares": "Hirshfeld's and Voronoi's, in our DFT code", "by_charge": {"+1": {"is_settled": false, "nearest_atoms_Å": {"Te": [2.62, 2.62, 2.68], "Cd": [2.92, 2.92, 2.93]}, "largest_move_of_a_host_atom_Å": 0.14, "the_cell's_moment_μB": 1, "moment_on_the_guest_μB": 0.92, "highest_filled_orbital": {"eV": -0.12, "percent_on_the_guest": 1}, "lowest_empty_orbital": {"eV": 2.49, "percent_on_the_guest": 3}}}}}, "structure": {"host": {"relaxed_in": "r²SCAN+rVV10", "relaxed_by": "our DFT code", "cell": {"a": 6.517}, "sites": [["Cd", "4a", 0, 0, 0], ["Te", "4c", 0.25, 0.25, 0.25]], "starting_structure": "a measured one from the Crystallography Open Database"}, "defect_in_r²SCAN+rVV10": {"supercell_vectors_Å": [[9.775, 0.0, -9.775], [0.0, 9.775, -9.775], [9.775, 9.775, 0.0]], "the_16_nearest_atoms_from_the_guest_by_charge_Å": {"+2": [["Te", 1.53, 1.53, -1.59], ["Te", -1.58, 1.56, 1.53], ["Te", 1.58, -1.55, 1.55], ["Te", -1.59, -1.54, -1.62], ["Cd", -0.01, -3.34, -0.03], ["Cd", -0.03, 0.03, 3.37], ["Cd", -0.01, 3.38, -0.05], ["Cd", 3.41, 0.03, -0.07], ["Cd", -3.42, 0.04, -0.02], ["Cd", 0.0, 0.03, -3.47], ["Te", 1.65, 1.65, 4.86], ["Te", 1.63, 4.89, 1.6], ["Te", -1.66, -1.67, 4.86], ["Te", -1.65, -4.89, 1.6], ["Te", 4.9, 1.65, 1.61], ["Te", 1.63, -4.89, -1.69]], "+1": [["Te", 0.93, -0.91, 2.23], ["Te", -2.24, -0.9, -0.93], ["Te", 0.97, 2.25, -0.98], ["Cd", -0.61, -2.72, 0.61], ["Cd", 2.76, 0.62, 0.54], ["Cd", -0.55, 0.62, -2.77], ["Cd", -0.68, 3.91, 0.66], ["Te", -2.33, 2.35, 2.32], ["Cd", -0.71, 0.73, 3.93], ["Cd", -3.94, 0.73, 0.69], ["Te", 1.02, -4.28, -1.04], ["Te", 4.3, -1.07, -1.05], ["Te", 1.03, -1.06, -4.32], ["Cd", 2.65, -2.66, -2.67], ["Te", 4.26, 2.25, 2.24], ["Te", -2.25, 2.25, -4.27]], "0": [["Te", 0.86, 2.25, -0.86], ["Te", -2.27, -0.94, -0.77], ["Te", 0.82, -0.94, 2.32], ["Cd", -0.62, 0.53, -2.58], ["Cd", 2.58, 0.57, 0.64], ["Cd", -0.61, -2.71, 0.67], ["Cd", -0.75, 3.88, 0.79], ["Cd", -3.96, 0.66, 0.82], ["Te", -2.38, 2.3, 2.44], ["Cd", -0.75, 0.66, 4.03], ["Te", 0.98, -1.09, -4.21], ["Te", 4.23, -1.07, -0.94], ["Te", 0.99, -4.34, -0.94], ["Cd", 2.62, -2.7, -2.58], ["Te", -2.27, 2.17, -4.16], ["Te", 4.18, 2.18, 2.31]]}}}, "notes": {"on all the methods": ["Charges from +4 to 0 were calculated, in a supercell of 54 atoms whose images lie 13.8 Å apart. There, at one mean-value k-point, away from Γ, VASP relaxed 103 defect structures with PBEsol, and then, with r²SCAN+rVV10, the best at each charge that the defect held. A relaxation stops, often at its first step in the second functional, once it is predicted to gain under 4 meV more in the first or 8 meV in the second (16 after its first step), and that gain is counted. One that runs out of steps may have up to 50 meV left. The size correction (after Kumagai and Oba) uses a static permittivity of 10.4. Of the structures in PBEsol, 64 began from random places, at charges of +2, +1 and 0. An earlier best structure at each such charge was also relaxed further in PBEsol, towards a tolerance of 0.2 meV. Where PBEsol left other forms near the best there, the lowest few were relaxed in r²SCAN+rVV10 too. Last, two in PBEsol began from the best structure of a nearby charge. That stage, with its finds carried to nearby charges, lowered the first supercell's own state by 0.45 eV at +2. Since the first supercell's size can decide between close structures, three more of them, at a charge of 0, were relaxed in r²SCAN+rVV10 in a larger one too. No clearly lower state came of that.", "Only its likeliest places and some random ones were calculated, so a lower one may have been missed.", "A guest that takes a host atom's site, and leaves that atom between the others, can count as this defect too, but the search often misses such forms. The values aren't compared with those of the two as separate defects, which may cost less.", "Every value leaves out spin–orbit coupling, which in r²SCAN+rVV10 narrows the host's gap by 0.26 eV (22%).", "The host was relaxed with its symmetry kept. On a coarser k-mesh that both codes took, VASP's gap with the supercell's PAW files differs from our DFT code's in HSE06 by −0.092 eV (−5.8%), and in DD-RSH-CAM by −0.060 eV (−3.1%). The conduction-band bottom is set by our DFT code's gap, so depths below it from VASP's cells would change by as much against VASP's own.", "DD-RSH-CAM's share of exact exchange comes from the electronic permittivity in r²SCAN, and wasn't made self-consistent. Fitted to the screening in the random-phase approximation on r²SCAN's bands, its inverse range is 1.14 Å⁻¹.", "The search can still miss a lower structure. In 91 settled defects of a random sample, twelve further random starting structures at each charge that they held lowered the least energy at some Fermi level by over 0.1 eV in 11, in r²SCAN's first supercell. The median of those falls was 0.4 eV (17% of the gap), and the largest 1.9 eV. Counting unstable charges too, 27 of 424 states fell by over 0.1 eV. This record's search had one more round than was tested there, and how often that still misses a structure wasn't measured.", "At a charge of +2, the search's last stage replaced its earlier state, for a gain of under 0.5 eV. That earlier state could still be the lower in a larger supercell or a hybrid.", "These energies rest on one k-point, even in the larger supercell. ", "To scale any error here, 0.1 eV is 6.3% of this crystal's gap in HSE06. The tests and other runs of ours that the methods' notes cite mostly used earlier builds of the programs."], "on r²SCAN+rVV10": ["Aligned by the mean electrostatic potential, HSE06's valence-band top lies 0.25 eV below r²SCAN+rVV10's, and its conduction-band bottom 0.15 eV above r²SCAN+rVV10's, whose gap is 1.17 eV with the supercell's settings. Unless it is said below, a deep level stays put while those edges move, so its depth changes by that edge's shift.", "With r²SCAN+rVV10, VASP also relaxed the states that are stable or nearly so in a larger supercell, of 128 atoms whose images lie 18.4 Å apart, and corrected them likewise. That changed their energies by 0.00 eV at +2, +0.02 eV at +1 and +0.02 eV at 0. Relaxations with four k-points were also run there, but one of them didn't finish, moved the far atoms too or let a carrier into a band, so these energies are the one k-point's. The results include those changes, while the structures and the relaxation that follows a capture are the first cell's. Any other charge takes the change of the nearest one that was repeated. Counting from the valence-band top, the first cell alone gave (+2/+1) at 0.11 eV; (+1/0) at 1.08 eV.", "At a charge of +2, with two unpaired electrons and 74% of the atoms' spin on one Ni, it has 4 Te at 2.68 to 2.75 Å. At a charge of +1, with one unpaired electron and 86% of the atoms' spin on one Ni, it has 3 Te at 2.58 to 2.63 Å and 3 Cd at 2.85 to 2.89 Å. At a charge of 0, it has 3 Te at 2.56 to 2.63 Å and 3 Cd at 2.70 to 2.86 Å.", "At a charge of 0 the defect can capture a hole from the valence-band top, which frees 1.08 eV. The atoms then move, by 4.0 amu^½ Å in mass-weighted distance, and give 0.25 eV to phonons, so the emission peaks at 0.83 eV. Of that relaxation, 0.08 eV is the correction for the cell's size, mostly for the ions' polarisation beyond it. The motion and its forces are only those within the cell. By the forces that set off that motion, the phonons' mean energy is 15 meV, and so the Huang–Rhys factor is 17. That makes the band 0.14 eV wide at half its height in the cold, and 0.27 eV at 300 K. The two states' parabolas cross 0.69 eV up, which is the classical barrier to capture without light. Any error in HSE06's gap passes into these energies. Stiff modes rule the phonons' mean energy, so the Huang–Rhys factor is a lower bound. This isn't the light of a transition within Ni's own d or f shells, which wasn't calculated. In our tests of an earlier version of this method in GaN, emission peaks were 0.15 to 0.9 eV too low, or 4 to 26% of its gap. This capture's relaxation rests on one k-point in the first supercell, and has no usable check on more. ", "Where Ni has a partly filled d or f shell, its levels are less sure, since r²SCAN misplaces such a shell. No run was made at a negative charge, since the search stops where PBEsol shows no level of the defect's own for more electrons, so such a state isn't ruled out. That near the valence-band top, and at so high a charge, (+2/+1) may not lie in the gap at all, given the error of the correction for the cell's size.", "The level (+2/+1) lies inside r²SCAN's own valence band, and would leave the gap if it moved with that edge to HSE06's.", "The chemical potentials rest on energies at 0 K in r²SCAN+rVV10, by our DFT code, of the elements, the host and any competing phases, each relaxed within its symmetry and searched for lower magnetic states in small cells. Those phases were picked from lists of known and predicted crystals by earlier calculations and learned potentials' estimates, so one may have been missed. Unmeasured cells that seem to be only the host with a little of the guest weren't counted.", "Only the nearest neighbours are listed, so longer bonds may be left out."], "on HSE06": ["Our DFT code then relaxed the perfect cell and four of the defect's structures in HSE06, on the same lattice but without dispersion forces. The perfect cell's atoms hardly moved. The valence-band top is the perfect cell's highest level, moved by HSE06's step from its k-point to the true top, and the gap of 1.6 eV is HSE06's by our DFT code.", "At each structure's end our DFT code searched for a lower electronic state, with the net spin free. The atoms were held in that search, so it can miss a state that is lower only once they have moved. For the states that count it found none more than 0.03 eV lower.", "With r²SCAN+rVV10, VASP also relaxed the states that are stable or nearly so in a larger supercell, of 128 atoms whose images lie 18.4 Å apart, and corrected them likewise. That changed their energies by 0.00 eV at +2, +0.02 eV at +1 and +0.02 eV at 0. Relaxations with four k-points were also run there, but one of them didn't finish, moved the far atoms too or let a carrier into a band, so these energies are the one k-point's. HSE06 wasn't run in that cell, and its energies at those charges are given the same changes. Any other charge takes the change of the nearest one that was repeated.", "As the Fermi level rises through the gap, the defect's charge goes from +1 to 0. (+1/0) isn't settled: at a charge of 0, a further electron may well be held like the one before it, but this method can't show by how much. It isn't known whether the defect can turn negative.", "Counting from the valence-band top, the study from r²SCAN+rVV10's energies, in the same gap, has (+2/+1) at 0.14 eV; (+1/0) at 1.08 eV.", "At a charge of +1, with one unpaired electron and 91% of the atoms' spin on one Ni, it has 3 Te at 2.62 to 2.68 Å and 3 Cd at 2.92 Å.", "The defect's own relaxation in HSE06 gained 0.01 eV at +2, 0.04 eV at +1 and 0.01 eV at 0.", "Where Ni has a partly filled d or f shell, its levels are less sure, since its starting structures and spins come from semilocal functionals, and a hybrid too can misplace such a shell.", "These further numbers aren't settled. By HSE06's own states, at +2, +1 and 0, (+1/0) lies 0.10 eV inside the conduction band.", "Only the nearest neighbours are listed, so longer bonds may be left out."], "on DD-RSH-CAM": ["Our DFT code then relaxed the perfect cell and four of the defect's structures in DD-RSH-CAM, on the same lattice but without dispersion forces. The perfect cell's atoms hardly moved. The valence-band top is the perfect cell's highest level, moved by DD-RSH-CAM's step from its k-point to the true top, and the gap of 2.0 eV is DD-RSH-CAM's by our DFT code. DD-RSH-CAM's share of exact exchange falls from 100% at short range to 13% at long range, which is the inverse of the crystal's electronic permittivity, and is half way between at 0.4 Å.", "At each structure's end our DFT code searched for a lower electronic state, with the net spin free. The atoms were held in that search, so it can miss a state that is lower only once they have moved. At a charge of 0 the state that counts is that search's, with opposed moments and no net spin, and lies 1.04 eV below the state with no net spin from which the search began, which is part of its gain on relaxing.", "With r²SCAN+rVV10, VASP also relaxed the states that are stable or nearly so in a larger supercell, of 128 atoms whose images lie 18.4 Å apart, and corrected them likewise. That changed their energies by 0.00 eV at +2, +0.02 eV at +1 and +0.02 eV at 0. Relaxations with four k-points were also run there, but one of them didn't finish, moved the far atoms too or let a carrier into a band, so these energies are the one k-point's. DD-RSH-CAM wasn't run in that cell, and its energies at those charges are given the same changes. Any other charge takes the change of the nearest one that was repeated.", "Its levels in DD-RSH-CAM aren't settled, since not every run finished soundly.", "Counting from the valence-band top, the study from r²SCAN+rVV10's energies, in HSE06's gap of 1.6 eV, has (+2/+1) at 0.14 eV; (+1/0) at 1.08 eV. That puts (+2/+1) 1.44 eV and (+1/0) 0.50 eV below HSE06's conduction-band bottom.", "These further numbers aren't settled. By DD-RSH-CAM's own states, at +2 and 0, (+2/0) lies 0.14 eV below the conduction-band bottom. The energy of so spread an electron depends on the cell. At its one k-point, the perfect crystal's lowest empty level lies 0.98 eV above the conduction-band bottom, and the electron gains up to 0.20 eV by exchange with itself."]}, "run_times": ["HSE06 single point, with a search for lower states, in our DFT code (54 atoms): 858 s on 8 vCPUs (Intel Xeon).", "HSE06 relaxation, with a search for lower states, in our DFT code, 5 runs (54 to 55 atoms): 650 to 5,030 s each on 8 vCPUs (AMD EPYC, Intel Xeon).", "HSE06 band edges of the host in our DFT code (2 atoms): 6 s on 16 vCPUs (AMD EPYC).", "DD-RSH-CAM single point, with a search for lower states, in our DFT code (54 atoms): 1,058 s on 8 vCPUs (Intel Xeon).", "DD-RSH-CAM relaxation, with a search for lower states, in our DFT code, 4 runs (54 to 55 atoms): 433 to 24,616 s each on 8 vCPUs (AMD EPYC, Intel Xeon).", "DD-RSH-CAM band edges of the host in our DFT code (2 atoms): 8 s on 16 vCPUs (AMD EPYC).", "DD-RSH-CAM relaxation, with a search for lower states, in our DFT code, which ended unfinished: 21,605 s on 8 vCPUs (Intel Xeon).", "HSE06 single point of a reference in our DFT code (1 atoms): 94 s on 8 vCPUs (AMD EPYC).", "r²SCAN+rVV10 single point, with a search for lower states, in our DFT code, 4 runs (54 to 55 atoms): 197 to 886 s each on 8 vCPUs (AMD EPYC, Intel Xeon).", "r²SCAN+rVV10 single point of a reference in our DFT code (1 atoms): 5 s on 8 vCPUs (AMD EPYC).", "G₀W₀ of the host in our DFT code (2 atoms): 22 s on 16 vCPUs (AMD EPYC).", "G₀W₀ of a doped supercell in our DFT code (55 atoms): 177 s on 16 vCPUs (AMD EPYC)."]}